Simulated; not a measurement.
{"formula": "BaSiSe3", "space_group": "C2/m", "property": "band gap", "method": {"name": "HSE06, without phonons or spin–orbit coupling, but for the values that name the coupling", "program": "dft", "known_error": "In our tests on 150 semiconductors to which it gave 1 to 4 eV, HSE06 missed the measured gap by 0.3 eV on average, and was up to about 1 eV too narrow in ionic ones."}, "notes": ["HSE06's band edges were sought on its k-mesh, at points where the ground state's bands lie at or near their edges, and where its own levels pointed to a narrower gap. So a place that symmetry doesn't fix is usually taken from those bands, and is only rough.", "Coordinates of k are in the reciprocal axes of the conventional cell."], "values": {"band_gap_eV": 2.98, "gap_type": "indirect", "valence_top_at": "zone-boundary point k = (0, 0, 0.5)", "conduction_bottom_at": "zone-boundary point k = (0.5, 0.5, 0)", "least_direct_gap_eV": 3.11, "least_direct_gap_at": "near k = (0, 0.18, 0)", "band_gap_with_spin_orbit_eV": 2.98}, "structure": {"cell": {"a": 11.265, "b": 9.423, "c": 5.338, "beta": 92.54}, "sites": [["Ba", "4i", 0.1806, 0, 0.7527], ["Si", "4g", 0, 0.336, 0], ["Se", "4i", 0.3928, 0, 0.2218], ["Se", "8j", 0.1241, 0.2076, 0.241]], "relaxed_in": "r²SCAN+rVV10", "starting_structure": "a calculated one from the Alexandria database"}, "ground_state": {"method": "r²SCAN+rVV10", "program": "dft", "energy_above_hull_meV_per_atom": 22, "band_gap_eV": 2.47, "magnetic_order": "none"}, "notes_on_the_results": {"notes": ["Spin–orbit coupling doesn't change the gap in r²SCAN on this structure, and so is taken not to change HSE06's."]}, "run_times": {"this_property": ["HSE06 single point with band energies (10 atoms, 36 k-points, bands at 7 k-points): 32 s on 16 vCPUs (AMD EPYC).", "r²SCAN single point, 2 runs (10 atoms): 8 s (30 k-points) and 16 s (147 k-points) on 4 vCPUs (AMD EPYC).", "r²SCAN single point with band energies (10 atoms, 30 k-points, bands at 78 k-points): 11 s on 16 vCPUs (AMD EPYC).", "r²SCAN single point with band energies, 4 runs (10 atoms, 30 k-points): from 7 s (bands at 9 k-points) to 16 s (bands at 42 k-points) on 4 vCPUs (AMD EPYC), summing to 43 s.", "r²SCAN+SOC single point with band energies (10 atoms, 30 k-points, with a search for the band edges over many further k-points): 13 s on 16 vCPUs (AMD EPYC).", "Together these used 19 vCPU-minutes.", "Of these, the runs added for a study of the band edges with spin–orbit coupling (methods run: r²SCAN, r²SCAN+SOC) used 11 vCPU-minutes.", "A calculation may also rest on runs that weren't added for it."]}}